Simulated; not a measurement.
{"formula": "K3Ce2PuSe6", "space_group": "C2/m", "property": "relaxed structure and formation energy", "method": {"name": "r²SCAN+rVV10", "program": "dft", "known_error": "On compounds of Pa to Cm in our tests, with or without rVV10, it missed over 50 measured formation enthalpies by 0.07 to 0.08 eV per atom and 147 volumes by 2.2% on average."}, "notes": ["A learned potential took the relaxation's first steps, and DFT finished it. No distortion of lower symmetry was looked for, except any that an order of spins or orbitals brings, so the crystal may be unstable against one.", "The values with spin–orbit coupling rest on a further run, with no atom moved and the spins started along c. All the others leave it out. With Pa to Cm we haven't tested the coupling's effect on the formation energy against measurement, and it can differ much between functionals and between programs.", "The hull is built from a list of measured and predicted phases of these elements, in the same method. Most of those were relaxed by a learned potential and then loosely by DFT, which in a few left the potential's cell as it was.", "In our tests the cohesive energies of Th to Cm missed by up to 1 eV per atom.", "The density takes Pu's mass number as 244.", "A label such as K1 counts that element's sites, in the structure's order.", "The formation energy is relative to bcc K, fcc Ce, distorted δ-Pu (not its usual form, antiferromagnetic in r²SCAN+rVV10, unlike the real metal) and trigonal Se.", "Our list of phases has no other structure of this formula, so none was compared.", "r²SCAN leaves the 4f electron of trivalent Ce at the Fermi level, which can make an insulator a metal. A partly filled 4f shell has several states in r²SCAN, and a calculation can end in one that is up to 0.1 eV per atom above the lowest.", "A partly filled 5f shell has several states in r²SCAN, and a calculation can end in one that is up to 0.1 eV per atom above the lowest, with another gap and another ranking of the magnetic orders.", "The moments on plutonium are the spins alone, without the orbital moment, which opposes the spin and is usually as large or larger. The real moments on plutonium, and their order, may be quite different, or they may vanish. With five 5f electrons plutonium's real moment is about 1 μB at most, and with six it is zero, so a larger spin here doesn't mean a larger real moment.", "Plutonium has no stable isotope, so this crystal is radioactive.", "r²SCAN+rVV10 can choose the wrong magnetic order, or give one to a crystal that really has none.", "The moment on Ce is the spin alone, without the orbital moment, which opposes the spin and is usually larger."], "caution": "Some of these results are doubtful; see the notes after them.", "values": {"formation_energy_eV_per_atom": -1.964, "energy_above_hull_meV_per_atom": 0, "cohesive_energy_eV_per_atom": 4.58, "band_gap_eV": 0.41, "gap_is_direct": true, "least_direct_gap_eV": 0.41, "density_g_per_cm3": 5.02, "volume_Å3_per_atom": 30.75, "magnetic_order": "ferromagnetic", "kind_of_order_is_decided_in_this_method": false, "net_moment_μB_per_formula_unit": 7.0, "formation_energy_with_spin_orbit_eV_per_atom": -1.955, "band_gap_with_spin_orbit_eV": 0.49, "dimensions_of_bonding": 3, "is_polar": false, "nearest_neighbours_Å": {"Pu–Se": 2.95, "Ce–Se": 2.99, "K–Se": 3.3}, "neighbours": {"K1": "6 Se (4 at 3.30 and 2 at 3.33 Å) [KSe₆ octahedron, angles 81 to 99°]", "K2": "6 Se (2 at 3.30, 2 at 3.31 and 2 at 3.33 Å) [KSe₆ octahedron, angles 81 to 98°]", "Ce": "6 Se at 2.99 Å [CeSe₆ octahedron, angles 85 to 94°]", "Pu": "6 Se (4 at 2.95 and 2 at 2.96 Å) [PuSe₆ octahedron, angles 87 to 93°]", "Se1": "1 Pu at 2.96 Å, 2 Ce at 2.99 Å and 3 K (2 at 3.31 and 1 at 3.33 Å)", "Se2": "1 Pu at 2.95 Å, 2 Ce at 2.99 Å and 3 K (2 at 3.30 and 1 at 3.33 Å)"}, "lowest_mixture_of_other_formulas": [{"formula": "KCeSe2", "space_group": "R-3m", "share_of_atoms": 0.667, "formation_energy_eV_per_atom": -2.028, "structure_is_by_analogy": true}, {"formula": "KPuSe2", "space_group": "R-3m", "share_of_atoms": 0.333, "formation_energy_eV_per_atom": -1.837, "structure_is_from": "Alexandria"}], "energy_above_that_mixture_meV_per_atom": 0}, "structure": {"cell": {"a": 7.535, "b": 13.013, "c": 7.934, "beta": 108.44}, "sites": [["K", "2a", 0, 0, 0], ["K", "4g", 0, 0.3323, 0], ["Ce", "4h", 0, 0.1665, 0.5], ["Pu", "2d", 0, 0.5, 0.5], ["Se", "4i", 0.2414, 0, 0.7129], ["Se", "8j", 0.2356, 0.3355, 0.7125]], "relaxed_in": "r²SCAN+rVV10", "before_relaxation": {"source": "a calculated one from the Alexandria database", "space_group": "C2/m", "cell": {"a": 7.529, "b": 13.042, "c": 8.058, "beta": 108.15}, "sites": [["K", "2a", 0, 0, 0], ["K", "4g", 0, 0.3334, 0], ["Ce", "4h", 0, 0.1666, 0.5], ["Pu", "2d", 0, 0.5, 0.5], ["Se", "4i", 0.2363, 0, 0.7078], ["Se", "8j", 0.2357, 0.3335, 0.7077]]}}, "notes_on_the_results": {"notes": ["Through its 6 Se, Ce shares edges with 3 Ce and 3 Pu. Through its 6 Se, Pu shares edges with 6 Ce. That count leaves out K.", "The magnetic order is undecided, since the lowest states are too close to rank with confidence.", "The band gap is direct, at a point near k = (0, 0.5, 0). Both edges of the gap belong to the majority spin. The valence bands are as high at Γ, to within 0.01 eV. r²SCAN puts the filled 5f levels of plutonium too high and the empty ones too low, so the real gap may be much wider than r²SCAN's. Here k is in the reciprocal axes of the conventional cell.", "Spin–orbit coupling changes the gap by at most a third, and on average narrows the direct gaps by under a third of the least one, so the bands are taken not to be inverted by it."]}, "run_times": {"relaxation_and_ground_state": ["The learned potential PET-OMat, first guess at the structure, which DFT may not use (12 atoms): 11 s on 4 vCPUs (AMD EPYC).", "r²SCAN+rVV10 single point (12 atoms, 3×3×3 k-mesh, spin-polarised): 14 min on 4 vCPUs (Intel Xeon).", "r²SCAN+rVV10 single point, 17 runs (spin-polarised): from 30 s (12 atoms, 60 k-points, light settings) to 24 min (24 atoms, 32 k-points, light settings) on 16 vCPUs, summing to 95 min.", "r²SCAN+rVV10 single point, 2 runs (spin-polarised): 28 min (48 atoms, 32 k-points) and 44 min (24 atoms, 64 k-points) on 32 vCPUs.", "r²SCAN+rVV10 relaxation, with its SCF unconverged, 2 runs (spin-polarised): 82 s (12 atoms, 60 k-points) and 18 min (24 atoms, 64 k-points) on 16 vCPUs.", "r²SCAN+rVV10 relaxation, 3 runs (spin-polarised): from 2.2 min (12 atoms, 128 k-points, 2 steps) to 12 min (12 atoms, 60 k-points, 6 steps) on 16 vCPUs (AMD EPYC), summing to 21 min.", "r²SCAN+rVV10 relaxation (24 atoms, 64 k-points, spin-polarised, 4 steps): 56 min on 32 vCPUs (AMD EPYC).", "r²SCAN+rVV10 single point, with its SCF unconverged, 3 runs (spin-polarised): from 3.0 min (24 atoms, 32 k-points, light settings) to 17 min (24 atoms, 64 k-points) on 16 vCPUs, summing to 34 min.", "r²SCAN+rVV10 single point with band energies, 4 runs (12 atoms, spin-polarised): from 1.9 min (32 k-points, bands at 17 k-points) to 14 min (128 k-points, bands at 94 k-points) on 16 vCPUs, summing to 21 min.", "r²SCAN+rVV10+SOC single point with band energies, 2 runs (12 atoms, 32 k-points): 3.0 min (bands at 17 k-points) and 31 min (with a search for the band edges over many further k-points) on 16 vCPUs.", "Together these used 129 vCPU-hours."]}}